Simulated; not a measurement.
{"formula": "MgInGaS4", "space_group": "I-4", "property": "relaxed structure and formation energy", "method": {"name": "r²SCAN", "program": "dft", "known_error": "On compounds other than oxides and halides in our tests, it missed measured formation enthalpies by 0.06 eV per atom and volumes by 1.6% on average. Its competing phases and elements may have used any of our builds. Put on one zero, their energies agreed within 0.13 meV per atom in nine of ten, but about one magnetic run in fifty ended in another state."}, "notes": ["A learned potential took the relaxation's first steps, and DFT finished it. No distortion of lower symmetry was looked for, except any that an order of spins or orbitals brings, so the crystal may be unstable against one.", "The hull is built from a list of measured and predicted phases of these elements, in the same method. Most of those were relaxed by a learned potential and then loosely by DFT, which in a few left the potential's cell as it was.", "Our list of phases has no other structure of this formula, so none was compared.", "The gap in r²SCAN is typically 20 to 30% too narrow, by our tests."], "structure": {"cell": {"a": 5.486, "c": 10.979}, "sites": [["Mg", "2a", 0, 0, 0], ["In", "2c", 0, 0.5, 0.25], ["Ga", "2b", 0, 0, 0.5], ["S", "8g", 0.2222, 0.251, 0.6242]], "relaxed_in": "r²SCAN", "before_relaxation": {"source": "a calculated one, made by putting other elements into a structure from the Materials Project or the Crystallography Open Database and relaxing it with the learned potential PET-OMat", "space_group": "I-4", "cell": {"a": 5.561, "c": 10.984}, "sites": [["Mg", "2a", 0, 0, 0], ["In", "2c", 0, 0.5, 0.25], ["Ga", "2b", 0, 0, 0.5], ["S", "8g", 0.2229, 0.2512, 0.6244]]}}, "values": {"formation_energy_eV_per_atom": -1.036, "energy_above_hull_meV_per_atom": 28, "cohesive_energy_eV_per_atom": 3.72, "band_gap_eV": 2.79, "gap_is_direct": true, "least_direct_gap_eV": 2.79, "density_g_per_cm3": 3.39, "volume_Å3_per_atom": 23.61, "magnetic_order": "none", "dimensions_of_bonding": 3, "is_polar": false, "nearest_neighbours_Å": {"Ga–S": 2.29, "Mg–S": 2.46, "In–S": 2.48}, "neighbours": {"Mg": "4 S at 2.46 Å [MgS₄ tetrahedron]", "In": "4 S at 2.48 Å [InS₄ tetrahedron]", "Ga": "4 S at 2.29 Å [GaS₄ tetrahedron]", "S": "1 Ga at 2.29 Å, 1 Mg at 2.46 Å and 1 In at 2.48 Å"}, "shortest_distances_of_other_pairs_Å": {"Mg–Ga": 3.88, "Mg–In": 3.88, "In–Ga": 3.88}, "lowest_mixture_of_other_formulas": [{"formula": "MgGa2S4", "space_group": "C2/c", "share_of_atoms": 0.5, "formation_energy_eV_per_atom": -1.083, "structure_is_from": "the Materials Project"}, {"formula": "MgIn2S4", "space_group": "Fd-3m", "share_of_atoms": 0.5, "formation_energy_eV_per_atom": -1.046, "structure_is_from": "the Materials Project"}], "energy_above_that_mixture_meV_per_atom": 28}, "notes_on_the_results": {"notes": ["Through its 4 S, Mg shares corners with 4 In and 4 Ga. Through its 4 S, In shares corners with 4 Mg and 4 Ga. Through its 4 S, Ga shares corners with 4 Mg and 4 In.", "The formation energy is relative to hcp Mg, tetragonal In, α-Ga and orthorhombic S₈.", "No moments survive from a start with parallel spins.", "The band gap is direct, at Γ."]}, "run_times": {"relaxation_and_ground_state": ["The learned potential PET-MAD, first guess at the structure, which DFT may not use (7 atoms): 14 s on 4 vCPUs (AMD EPYC).", "r²SCAN single point, 2 runs (7 atoms): 9 s (75 k-points, spin-polarised) and 11 s (245 k-points) on 4 vCPUs (AMD EPYC).", "r²SCAN relaxation (7 atoms, 75 k-points, 4 steps): 9 s on 4 vCPUs (AMD EPYC).", "r²SCAN single point with band energies, 2 runs (7 atoms, 75 k-points): 8 s (bands at 13 k-points) and 13 s (bands at 80 k-points) on 4 vCPUs (AMD EPYC).", "Together these used 4.3 vCPU-minutes."]}}